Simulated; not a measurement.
{"formula": "Cs2HgI4", "space_group": "P2_1/m", "property": "infrared spectrum", "method": {"name": "r²SCAN+rVV10, from the harmonic vibrations at Γ and the Born charges, with the response to a field in r²SCAN", "program": "dft", "known_error": "In our tests of r²SCAN on 200 measured infrared and Raman lines of 41 crystals, half of the frequencies were within 1.6% and nine in ten within 7%, soft ones worst, but no intensity was compared with a measurement."}, "notes": ["By symmetry, the optical modes are 13Ag + 8Bg, seen in Raman spectra alone; and 7Au + 11Bu, seen in infrared spectra alone.", "Only a few kinds of bond are examined in naming a mode's motion, so it may also stretch others.", "The lines are at their harmonic, transverse frequencies. Stability away from Γ wasn't calculated. Intensities are areas, averaged over directions and for a mole of the formula as it's written. A relative one has the largest as 100, and is null where symmetry forbids the line. Brackets give the direction of the field that is absorbed. Only the main shares of the kinetic energy are given.", "The values leave out spin–orbit coupling.", "The remaining notes are on the crystal's structure and ground state.", "A measured crystal that otherwise matches it is reported with a distortion to a lower symmetry, which the calculated one lacks.", "The gap of a halide in r²SCAN+rVV10 is typically 25 to 35% too narrow, by our tests.", "With spin–orbit coupling a gap in r²SCAN+rVV10 is usually too narrow, so it needn't be nearer the real one than the gap without."], "caution": "Some of these results are doubtful; see the notes after them.", "structure": {"cell": {"a": 7.736, "b": 8.291, "c": 10.994, "beta": 110.5}, "sites": [["Cs", "2e", 0.1578, 0.25, 0.4643], ["Cs", "2e", 0.7075, 0.25, 0.9084], ["Hg", "2e", 0.5906, 0.25, 0.2779], ["I", "2e", 0.2143, 0.25, 0.1364], ["I", "2e", 0.6907, 0.25, 0.5531], ["I", "4f", 0.235, 0.0169, 0.7863]], "relaxed_in": "r²SCAN+rVV10", "starting_structure": "a measured one from the Crystallography Open Database"}, "values": {"infrared_active_lines": 18, "strongest_line_cm-1": 119, "its_intensity_km_per_mol": 52.8, "total_intensity_km_per_mol": 287, "highest_polar_longitudinal_frequency_cm-1": 143, "lines": [{"frequency_cm-1": 14, "symmetry": "Au (∥ b)", "relative_intensity": 26, "raman_active": false, "kinetic_energy": "I 68%, Cs 29%"}, {"frequency_cm-1": 16, "symmetry": "Bg", "relative_intensity": null, "raman_active": true, "kinetic_energy": "I 64%, Cs 25%"}, {"frequency_cm-1": 16, "symmetry": "Ag", "relative_intensity": null, "raman_active": true, "kinetic_energy": "I 41%, Hg 32%, Cs 27%"}, {"frequency_cm-1": 22, "symmetry": "Bg", "relative_intensity": null, "raman_active": true, "kinetic_energy": "I 54%, Hg 36%", "motion": "shifts HgI₄ groups"}, {"frequency_cm-1": 25, "symmetry": "Au (∥ b)", "relative_intensity": 3, "raman_active": false, "kinetic_energy": "I 81%, Cs 16%"}, {"frequency_cm-1": 25, "symmetry": "Ag", "relative_intensity": null, "raman_active": true, "kinetic_energy": "I 51%, Hg 33%, Cs 16%", "motion": "shifts HgI₄ groups"}, {"frequency_cm-1": 27, "symmetry": "Bg", "relative_intensity": null, "raman_active": true, "kinetic_energy": "I 67%, Cs 32%"}, {"frequency_cm-1": 31, "symmetry": "Bu (⊥ b)", "relative_intensity": 8, "raman_active": false, "kinetic_energy": "Cs 45%, I 37%, Hg 17%"}, {"frequency_cm-1": 33, "symmetry": "Ag", "relative_intensity": null, "raman_active": true, "kinetic_energy": "I 46%, Cs 29%, Hg 24%"}, {"frequency_cm-1": 34, "symmetry": "Au (∥ b)", "relative_intensity": 0, "raman_active": false, "kinetic_energy": "Cs 90%"}, {"frequency_cm-1": 34, "symmetry": "Bg", "relative_intensity": null, "raman_active": true, "kinetic_energy": "I 72%"}, {"frequency_cm-1": 35, "symmetry": "Au (∥ b)", "relative_intensity": 7, "raman_active": false, "kinetic_energy": "I 57%, Hg 38%", "motion": "bends HgI₄ groups"}, {"frequency_cm-1": 39, "symmetry": "Ag", "relative_intensity": null, "raman_active": true, "kinetic_energy": "Cs 47%, I 42%"}, {"frequency_cm-1": 40, "symmetry": "Bu (⊥ b)", "relative_intensity": 3, "raman_active": false, "kinetic_energy": "I 56%, Cs 25%, Hg 19%"}, {"frequency_cm-1": 40, "symmetry": "Ag", "relative_intensity": null, "raman_active": true, "kinetic_energy": "I 58%, Cs 39%"}, {"frequency_cm-1": 41, "symmetry": "Bg", "relative_intensity": null, "raman_active": true, "kinetic_energy": "Cs 86%"}, {"frequency_cm-1": 43, "symmetry": "Bu (⊥ b)", "relative_intensity": 5, "raman_active": false, "kinetic_energy": "Cs 54%, Hg 31%"}, {"frequency_cm-1": 45, "symmetry": "Au (∥ b)", "relative_intensity": 3, "raman_active": false, "kinetic_energy": "I 96%", "motion": "bends HgI₄ groups"}, {"frequency_cm-1": 46, "symmetry": "Bg", "relative_intensity": null, "raman_active": true, "kinetic_energy": "I 95%"}, {"frequency_cm-1": 48, "symmetry": "Bu (⊥ b)", "relative_intensity": 1, "raman_active": false, "kinetic_energy": "I 74%, Hg 15%", "motion": "turns HgI₄ groups"}, {"frequency_cm-1": 54, "symmetry": "Ag", "relative_intensity": null, "raman_active": true, "kinetic_energy": "Cs 65%, I 20%"}, {"frequency_cm-1": 56, "symmetry": "Au (∥ b)", "relative_intensity": 42, "raman_active": false, "kinetic_energy": "I 71%, Cs 29%"}, {"frequency_cm-1": 57, "symmetry": "Ag", "relative_intensity": null, "raman_active": true, "kinetic_energy": "Cs 51%, I 43%"}, {"frequency_cm-1": 58, "symmetry": "Bg", "relative_intensity": null, "raman_active": true, "kinetic_energy": "I 71%, Cs 29%"}, {"frequency_cm-1": 62, "symmetry": "Bu (⊥ b)", "relative_intensity": 90, "raman_active": false, "kinetic_energy": "Cs 56%, I 42%"}, {"frequency_cm-1": 63, "symmetry": "Bu (⊥ b)", "relative_intensity": 34, "raman_active": false, "kinetic_energy": "Cs 73%, I 24%"}, {"frequency_cm-1": 63, "symmetry": "Ag", "relative_intensity": null, "raman_active": true, "kinetic_energy": "I 76%, Cs 22%"}, {"frequency_cm-1": 66, "symmetry": "Ag", "relative_intensity": null, "raman_active": true, "kinetic_energy": "Cs 51%, I 45%"}, {"frequency_cm-1": 66, "symmetry": "Bu (⊥ b)", "relative_intensity": 8, "raman_active": false, "kinetic_energy": "I 79%, Cs 17%", "motion": "bends HgI₄ groups"}, {"frequency_cm-1": 75, "symmetry": "Ag", "relative_intensity": null, "raman_active": true, "kinetic_energy": "Cs 52%, I 45%"}, {"frequency_cm-1": 76, "symmetry": "Bu (⊥ b)", "relative_intensity": 44, "raman_active": false, "kinetic_energy": "Cs 63%, I 36%"}, {"frequency_cm-1": 112, "symmetry": "Ag", "relative_intensity": null, "raman_active": true, "kinetic_energy": "I 81%, Hg 19%", "motion": "stretches Hg–I"}, {"frequency_cm-1": 115, "symmetry": "Bu (⊥ b)", "relative_intensity": 52, "raman_active": false, "kinetic_energy": "I 83%, Hg 16%", "motion": "stretches Hg–I"}, {"frequency_cm-1": 119, "symmetry": "Au (∥ b)", "relative_intensity": 100, "raman_active": false, "kinetic_energy": "I 65%, Hg 35%", "motion": "stretches Hg–I antisymmetrically"}, {"frequency_cm-1": 119, "symmetry": "Bg", "relative_intensity": null, "raman_active": true, "kinetic_energy": "I 65%, Hg 35%", "motion": "stretches Hg–I antisymmetrically"}, {"frequency_cm-1": 128, "symmetry": "Bu (⊥ b)", "relative_intensity": 49, "raman_active": false, "kinetic_energy": "I 82%, Hg 18%", "motion": "stretches Hg–I"}, {"frequency_cm-1": 129, "symmetry": "Ag", "relative_intensity": null, "raman_active": true, "kinetic_energy": "I 86%", "motion": "stretches Hg–I"}, {"frequency_cm-1": 133, "symmetry": "Ag", "relative_intensity": null, "raman_active": true, "kinetic_energy": "I 66%, Hg 33%", "motion": "stretches Hg–I antisymmetrically"}, {"frequency_cm-1": 135, "symmetry": "Bu (⊥ b)", "relative_intensity": 67, "raman_active": false, "kinetic_energy": "I 67%, Hg 32%", "motion": "stretches Hg–I antisymmetrically"}]}, "ground_state": {"method": "r²SCAN+rVV10", "program": "dft", "energy_above_hull_meV_per_atom": 0, "magnetic_order": "none"}, "notes_on_the_results": {"notes": ["The second strongest line, at 62 cm⁻¹, is 90% as strong as the strongest, so a small error could make them change places.", "The Born charges, as means over directions and each element's atoms, are 1.31 for Cs, 2.11 for Hg and −1.18 for I. A line's dipole needn't follow from the mean Born charges, since their principal values run from −1.87 to −0.82 for I.", "The polar mode at 14 cm⁻¹ is so soft that a small error in the forces would move it far.", "The lowest vibration at Γ, at 14 cm⁻¹, is too near zero to tell whether the crystal would distort.", "The remaining notes are on the crystal's structure and ground state.", "Its volume ends 7% smaller than in the measured structure from which it began, which is beyond the usual error.", "The crystal's relaxation began in space group P2_1 with 14 atoms in the primitive cell, and ended within 0.03 Å of the higher symmetry of space group P2_1/m."]}, "run_times": {"this_property": ["r²SCAN+rVV10 finite-difference Γ-point phonons with their ground state (14 atoms, 24 k-points): 13 s on one H100 GPU.", "r²SCAN DFPT permittivity and Born charges with their ground state (14 atoms, 24 k-points, further k-points of its own for the field's response): 12 min on 4 vCPUs (Intel Xeon Platinum 8488C).", "Together these used 49 vCPU-minutes and 13 s of an H100."]}}